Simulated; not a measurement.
{"formula": "Ca4GaN", "space_group": "Cmcm", "property": "Bader charges", "method": {"name": "r²SCAN+rVV10, with Bader's analysis of the density", "program": "our DFT code", "known_error": "In our tests on over 100 crystals, our DFT code's and VASP's mean charges of an element differed by 0.01 e in the median, and by about 0.3 e at most, in perchlorates, where our DFT code's match a calculation with all the electrons."}, "notes": ["Sites are numbered by element in the order of the structure's list, and are given only where an element's atoms differ by 0.05 e or more.", "A Bader charge is not an oxidation state: in a salt it's usually smaller, and in an alloy it also counts how the atoms share the space.", "Our own script averages the atoms' charges, and gives any maximum of the density on a bond between two like atoms of a non-metal or metalloid to those atoms.", "Electrons between the atoms, as in an electride, count as an atom's unless the density has a maximum there.", "The remaining notes are on the crystal's structure and ground state.", "r²SCAN+rVV10 can give a metal moments that are too large, or that the real one lacks, and can choose the wrong order."], "caution": "The crystal's structure or ground state is in some doubt; see the notes after the results.", "structure": {"cell": {"a": 4.869, "b": 18.105, "c": 6.933}, "sites": [["Ca", "4a", 0, 0, 0], ["Ca", "4c", 0, 0.4149, 0.25], ["Ca", "8f", 0, 0.1788, 0.5033], ["Ga", "4c", 0, 0.6101, 0.25], ["N", "4c", 0, 0.9065, 0.25]], "relaxed_in": "r²SCAN+rVV10", "starting_structure": "a calculated one from the Alexandria database"}, "values": {"mean_charges_e": {"Ca": 1.23, "Ga": -2.82, "N": -2.1}, "charges_of_unlike_sites_e": {"Ca1": 1.32, "Ca2": 1.3, "Ca3": 1.15}, "mean_basin_volumes_Å3": {"Ca": 17.6, "Ga": 61.9, "N": 20.6}}, "ground_state": {"method": "r²SCAN+rVV10", "program": "our DFT code", "energy_above_hull_meV_per_atom": 31, "magnetic_order": "ferromagnetic", "kind_of_order_is_decided_in_this_method": false}, "notes_on_the_results": {"notes": ["The remaining notes are on the crystal's structure and ground state.", "The magnetic order is undecided, since no order with opposed spins was tried."]}, "run_times": {"this_property": ["Our DFT code, r²SCAN+rVV10 single point with Bader charges (12 atoms, 320 k-points, spin-polarised): 79 s on 16 vCPUs (AMD EPYC)."]}}